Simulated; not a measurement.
{"formula": "RhSbTe", "space_group": "P2_1/c", "property": "orbital make-up of the electronic states", "method": {"name": "r²SCAN, with Löwdin's projections of the states", "program": "our DFT code", "known_error": "In our tests on 61 crystals, our DFT code and VASP agreed within 0.05 eV on a centre and 1 point on a share nine times in ten, but another choice of orbitals often changes a share by 10 to 60% of itself, and typically moves a centre by 0.1 eV, or by 0.3 for an early metal's d and 0.7 for a metal's p."}, "notes": ["Our DFT code projects the states on free atoms' orbitals, made orthogonal by Löwdin's method, and our own script averages over energy, so counts and shares are approximate.", "A shell's centre is the mean energy of the middle 80% of its filled states, over all its element's atoms, and its marks are the means around their 10% and 90% points. Its count includes its share of the bonds, so a formally empty shell has one too.", "Energies are from the Fermi level, and states are counted down to −12 eV, or −17 for Sb 5s, Sb 5p, Te 5s and Te 5p. A shell may have gaps between its marks, so its centre is a mean and needn't be a level. Weight in a distant band can pull a mark far out, and the centre too.", "Densities of states are of both spins, and are converged to about 5%, except beside narrow peaks and in dips. Those at the Fermi level are averaged over about 0.1 eV, so beside a steep edge they take in its tail.", "The rest of the states lies in shells that aren't named, such as most elements' outer s, or in no orbital, as between the atoms. Most metals' empty p shells aren't projected on, so their neighbours' counts and shares take in part of that weight.", "These states are calculated without spin–orbit coupling, which would split Sb 5p and Te 5p."], "values": {"filled_shells": {"Rh 4d": {"electrons_per_atom": 8.3, "centre_eV": -3.08, "lower_mark_eV": -5.1, "upper_mark_eV": -1.7}, "Sb 5s": {"electrons_per_atom": 1.7, "centre_eV": -9.73, "lower_mark_eV": -11.7, "upper_mark_eV": -5.7}, "Sb 5p": {"electrons_per_atom": 3.1, "centre_eV": -3.59, "lower_mark_eV": -6.9, "upper_mark_eV": -1.2}, "Te 5s": {"electrons_per_atom": 1.8, "centre_eV": -12.11, "lower_mark_eV": -13.2, "upper_mark_eV": -7.6}, "Te 5p": {"electrons_per_atom": 4.1, "centre_eV": -3.84, "lower_mark_eV": -6.4, "upper_mark_eV": -1.3}}, "states_at_the_fermi_level_per_eV_per_atom": 0.11, "mean_states_per_eV_per_atom_in_ranges_from_the_fermi_level": {"−1.5 to 0 eV": 0.34, "−0.3 to 0 eV": 0.11, "0 to 0.3 eV": 0.12, "0 to 1.5 eV": 0.41}, "shares_at_the_fermi_level_percent": {"Rh 4d": 36, "Te 5p": 26, "Sb 5p": 22, "Sb 5s": 8, "Te 5s": 4, "the rest": 4}, "states_at_the_fermi_level_per_eV_per_atom_of_its_element": {"Rh 4d": 0.12, "Sb 5s": 0.025, "Sb 5p": 0.069, "Te 5s": 0.014, "Te 5p": 0.083}}, "structure": {"cell": {"a": 6.696, "b": 6.451, "c": 6.672, "beta": 105.35}, "sites": [["Rh", "4e", 0.2468, 0.0043, 0.2507], ["Sb", "4e", 0.1358, 0.1333, 0.8625], ["Te", "4e", 0.3538, 0.6316, 0.1462]], "relaxed_in": "r²SCAN", "starting_structure": "a calculated one from the Alexandria database"}, "ground_state": {"method": "r²SCAN", "program": "our DFT code", "energy_above_hull_meV_per_atom": 0, "magnetic_order": "none"}, "notes_on_the_results": {"notes": ["Within 1.5 eV of the Fermi level the density of states, per eV and atom and averaged over about 0.1 eV, is highest (0.90) at the lower end of that range. Within 1.5 eV of the Fermi level it is lowest (0.098) at −0.05 eV."]}, "run_times": {"this_property": ["Our DFT code, r²SCAN single point with density of states (12 atoms, 6×6×6 k-mesh, 10×10×10 k-mesh for the density of states): 1.8 min on 16 vCPUs (Intel Xeon)."]}}